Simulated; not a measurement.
{"formula": "Ba2Te2S5", "space_group": "P-1", "property": "spin–orbit splittings at the band edges", "method": {"name": "r²SCAN with spin–orbit coupling", "program": "dft", "known_error": "In our tests on 11 semiconductors with no atom heavier than tellurium, r²SCAN's split-off energies were typically 5% under the measured ones (in Carrier and Wei, arXiv:cond-mat/0403409), while its gaps are usually too narrow, and its spin splittings have had only one test against measurement (Sakano et al., arXiv:1205.3005)."}, "notes": ["The bands, and so the gap, were made self-consistent with spin–orbit coupling, with no atom moved.", "The crystal has an inversion, which with time reversal keeps every level twofold, so no band's spins are split.", "Coordinates of k are in the reciprocal axes of the conventional cell.", "The remaining notes are on the crystal's structure and ground state.", "Without spin–orbit coupling, a narrow gap in r²SCAN+rVV10 of a compound of Sb, Te, Hg or Tl can be too wide as well as too narrow."], "structure": {"cell": {"a": 5.632, "b": 6.392, "c": 8.345, "alpha": 68.1, "beta": 76.78, "gamma": 87.16}, "sites": [["Ba", "2i", 0.3455, 0.6521, 0.2206], ["Te", "2i", 0.2084, 0.9063, 0.7143], ["S", "1a", 0, 0, 0], ["S", "2i", 0.1877, 0.5847, 0.6336], ["S", "2i", 0.4119, 0.162, 0.1954]], "relaxed_in": "r²SCAN+rVV10", "starting_structure": "a calculated one from the Alexandria database"}, "values": {"r²SCAN_gap_without_the_coupling_eV": 0.76, "r²SCAN_gap_with_the_coupling_eV": 0.76, "valence_top_at": "near k = (0.52, 0.18, 0.24)", "conduction_bottom_at": "near k = (0.13, 0.46, 0.5)", "valence_spin_splitting_meV": 0, "valence_spin_splitting_coefficient_α_eV_Å": 0, "conduction_spin_splitting_meV": 0, "conduction_spin_splitting_coefficient_α_eV_Å": 0}, "ground_state": {"method": "r²SCAN+rVV10", "program": "dft", "energy_above_hull_meV_per_atom": 82, "magnetic_order": "none"}, "notes_on_the_results": {"notes": ["Without the coupling, neither edge is a threefold level that lies clear of the other bands, so no split-off energy is given."]}, "run_times": {"this_property": ["r²SCAN single point (9 atoms, 45 k-points): 10 s on 4 vCPUs (AMD EPYC).", "r²SCAN single point (9 atoms, 160 k-points): 12 s on 16 vCPUs (AMD EPYC).", "r²SCAN single point with band energies, 2 runs (9 atoms, 96 k-points): 9 s (bands at 45 k-points) and 18 s (bands at 276 k-points) on 16 vCPUs (AMD EPYC).", "r²SCAN+SOC single point with band energies (9 atoms, 72 k-points, with a search for the band edges over many further k-points): 26 s on 16 vCPUs (AMD EPYC).", "Together these used 18 vCPU-minutes."]}}